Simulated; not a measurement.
{"formula": "LaS2Br2", "space_group": "C2/m", "property": "spin–orbit splittings at the band edges", "method": {"name": "r²SCAN with spin–orbit coupling", "program": "dft", "known_error": "In our tests on 11 semiconductors with no atom heavier than tellurium, r²SCAN's split-off energies were typically 5% under the measured ones (in Carrier and Wei, arXiv:cond-mat/0403409), while its gaps are usually too narrow, and its spin splittings have had only one test against measurement (Sakano et al., arXiv:1205.3005)."}, "notes": ["The bands, and so the gap, were made self-consistent with spin–orbit coupling, with no atom moved.", "The crystal has an inversion, which with time reversal keeps every level twofold, so no band's spins are split.", "Coordinates of k are in the reciprocal axes of the conventional cell.", "The remaining notes are on the crystal's structure and ground state.", "The gap in r²SCAN+rVV10 is typically 20 to 30% too narrow, by our tests."], "caution": "The crystal's structure or ground state is in some doubt; see the notes after the results.", "values": {"r²SCAN_gap_without_the_coupling_eV": 1.7, "r²SCAN_gap_with_the_coupling_eV": 1.7, "valence_top_at": "near k = (0.04, 0.96, −0.42)", "conduction_bottom_at": "near k = (0.25, 0.92, 0.25)", "valence_spin_splitting_meV": 0, "valence_spin_splitting_coefficient_α_eV_Å": 0, "conduction_spin_splitting_meV": 0, "conduction_spin_splitting_coefficient_α_eV_Å": 0}, "structure": {"cell": {"a": 7.506, "b": 14.648, "c": 6.952, "beta": 111.77}, "sites": [["La", "4g", 0, 0.1654, 0], ["S", "4i", 0.0852, 0, 0.2683], ["S", "4i", 0.2494, 0, 0.1008], ["Br", "8j", 0.2356, 0.1985, 0.7391]], "relaxed_in": "r²SCAN+rVV10", "starting_structure": "a calculated one, made by putting other elements into a structure from the Materials Project or the Crystallography Open Database and relaxing it with the learned potential PET-OMat"}, "ground_state": {"method": "r²SCAN+rVV10", "program": "dft", "energy_above_hull_meV_per_atom": 122, "magnetic_order": "none"}, "notes_on_the_results": {"notes": ["Without the coupling, neither edge is a threefold level that lies clear of the other bands, so no split-off energy is given.", "The remaining notes are on the crystal's structure and ground state.", "The crystal's relaxation moved far from the starting structure.", "Another structure of this formula, one from Alexandria in space group P-1, lies 16 meV per atom below the crystal."]}, "run_times": {"this_property": ["r²SCAN single point, 2 runs (10 atoms): 8 s (36 k-points) and 15 s (120 k-points) on 4 vCPUs (Intel Xeon).", "r²SCAN single point with band energies, 2 runs (10 atoms, 36 k-points): 4 s (bands at 54 k-points) and 14 s (bands at 82 k-points) on 16 vCPUs.", "r²SCAN single point with band energies (10 atoms, 36 k-points, bands at 30 k-points): 13 s on 4 vCPUs (Intel Xeon).", "r²SCAN+SOC single point with band energies (10 atoms, 36 k-points, with a search for the band edges over many further k-points): 6 s on 16 vCPUs (AMD EPYC).", "Together these used 8.8 vCPU-minutes."]}}